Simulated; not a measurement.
{"formula": "Nd2Zn17", "space_group": "R-3m", "property": "plasma frequency and Fermi velocity", "method": {"name": "r²SCAN", "program": "Our DFT code and BoltzTraP2 26.3.1", "known_error": "In our tests on 28 metals, its plasma frequencies missed the measured ones by 13% in the median and were mostly too high, most of all in the magnets Fe and FeSn, at 1.7 and 2.6 times the measured."}, "notes": ["BoltzTraP2 interpolated the bands from 552 irreducible k-points. The sums over the Fermi surface are at 300 K, without spin–orbit coupling. The plasma frequency is Drude's, unscreened. All electrons are taken to have one mean free path λ, which isn't calculated. Correlations that make electrons heavier are left out.", "The remaining notes are on the crystal's structure and ground state.", "Nd is calculated as trivalent, with its 4f electrons held in the core, so their moment and levels are left out. Its PAW file is pslibrary's, regenerated with an added f projector that was set by agreement with VASP."], "structure": {"cell": {"a": 8.937, "c": 13.08}, "sites": [["Nd", "6c", 0, 0, 0.3357], ["Zn", "6c", 0, 0, 0.0983], ["Zn", "9d", 0.5, 0, 0.5], ["Zn", "18f", 0.2918, 0, 0], ["Zn", "18h", 0.1633, 0.8367, 0.488]], "relaxed_in": "r²SCAN", "starting_structure": "a measured one from the Crystallography Open Database"}, "values": {"plasma_frequency_eV": 4.14, "rms_fermi_velocity_1e5_m_per_s": 7.27, "resistivity_times_mean_free_path_1e-16_ohm_m2": 21.7, "lowest_plasma_frequency_eV": 4.09, "highest_plasma_frequency_eV": 4.24, "resistivity_times_mean_free_path_along_best_axis_1e-16_ohm_m2": 21.3, "resistivity_times_mean_free_path_along_worst_axis_1e-16_ohm_m2": 21.9}, "ground_state": {"method": "r²SCAN", "program": "our DFT code", "energy_above_hull_meV_per_atom": 0, "magnetic_order_without_4f_moments": "none"}, "notes_on_the_results": {"notes": ["The plasma frequency is 4.09 eV in the ab plane and 4.24 along c, with a root mean square of 4.14. On their own k-mesh, these sums have 0.20 states per eV and atom at the Fermi level.", "The resistivity times λ is 21.9 × 10⁻¹⁶ Ω m² in the ab plane and 21.3 along c, with a harmonic mean of 21.7."]}, "run_times": {"this_property": ["Our DFT code, r²SCAN single point with band energies, 7 runs (19 atoms, 175 k-points): from 13 s (bands at 44 k-points) to 52 s (bands at 552 k-points) on 16 vCPUs (AMD EPYC), summing to 4.0 min.", "BoltzTraP2, band interpolation and Boltzmann transport, 4 runs (19 atoms, 6 bands): from 5 s (44 irreducible k-points) to 10 s (552 irreducible k-points) on 4 vCPUs (AMD EPYC), summing to 28 s.", "Together these used 66 vCPU-minutes."]}}